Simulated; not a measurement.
{"material": "amorphous Hf₅₆Ta₄₄ oxide", "nominal_atomic_percent": {"Hf": 17.39, "O": 68.94, "Ta": 13.66}, "how_its_cells_were_made": "The learned potential PET-MAD-S 1.6 cooled 6 melts of about 102 atoms (starting temperature 4400 to 4500 K) at 96 to 99 K/ps, with its pressure corrected to DFT's, to 45% of their starting temperature, and then to 300 K in a few ps. VASP, in r²SCAN+rVV10 without spin, then relaxed each glass's atoms and volume at 0 K. Springs kept the hot anions from pairing. So fast a quench leaves more disorder than a real glass has, and the composition may really crystallise or unmix.", "cell": "Number 4 of 6. One cell's values scatter about the glass's.", "atoms_in_the_cell": {"Hf": 18, "O": 71, "Ta": 14}, "structure": {"method": "A learned potential's quench, last relaxed in r²SCAN+rVV10 by our DFT code.", "cubic_cell_side_angstrom": 11.162, "positions_angstrom": {"Hf": [[6.76, 3.67, 0.62], [7.94, 6.71, 7.61], [6.03, 8.9, 2.55], [5.62, 4.25, 3.62], [1.01, 10.83, 2.17], [3.54, 9.06, 10.83], [5.09, 5.93, 9.05], [10.44, 1.97, 11.06], [5.68, 7.09, 5.25], [2.82, 3.83, 2.09], [9.55, 10.72, 4.74], [3.97, 10.58, 4.61], [9.41, 4.3, 2.17], [6.67, 10.16, 7.07], [4.71, 6.32, 1.2], [2.54, 7.66, 3.4], [7.75, 6.87, 10.88], [10.88, 8.71, 7.53]], "O": [[7.69, 6.0, 5.62], [2.29, 4.86, 6.3], [8.82, 0.54, 3.14], [4.96, 10.6, 6.36], [0.02, 10.21, 6.33], [9.78, 3.25, 9.56], [4.7, 7.04, 7.29], [1.45, 7.75, 7.22], [6.05, 5.37, 10.82], [4.06, 8.29, 1.85], [0.75, 5.01, 9.32], [2.86, 4.77, 0.13], [2.85, 0.25, 2.83], [4.46, 7.3, 10.48], [3.81, 3.42, 3.71], [6.81, 3.01, 4.75], [8.46, 4.98, 0.28], [6.4, 0.16, 8.72], [10.85, 3.94, 0.66], [8.69, 2.52, 1.09], [0.3, 1.32, 1.45], [4.95, 10.4, 0.29], [9.96, 1.2, 5.97], [9.11, 9.75, 8.32], [6.16, 1.62, 1.49], [10.49, 4.91, 5.62], [7.39, 10.06, 1.64], [7.41, 7.92, 3.87], [9.52, 3.13, 3.8], [1.1, 6.55, 4.38], [11.15, 0.31, 9.91], [5.01, 4.27, 1.6], [8.83, 0.42, 11.04], [6.79, 7.33, 9.19], [1.08, 3.98, 3.15], [9.56, 6.04, 3.19], [2.72, 0.87, 5.39], [5.13, 8.82, 4.38], [2.0, 7.76, 11.05], [1.53, 2.44, 10.03], [4.3, 3.76, 9.12], [10.47, 6.55, 0.39], [9.17, 6.21, 9.19], [3.56, 6.94, 5.11], [6.52, 7.43, 1.19], [10.76, 9.87, 0.77], [3.78, 1.13, 9.56], [5.34, 4.96, 5.59], [6.89, 8.2, 6.68], [8.65, 8.66, 10.89], [3.01, 5.91, 2.34], [11.09, 8.72, 9.64], [5.64, 2.38, 7.19], [9.87, 8.8, 4.24], [2.41, 10.81, 0.45], [0.64, 2.76, 5.69], [6.59, 2.56, 10.11], [1.09, 8.56, 2.22], [8.48, 3.52, 6.86], [1.49, 0.77, 7.75], [5.47, 6.27, 3.31], [9.63, 7.47, 6.57], [2.49, 9.33, 4.45], [2.67, 9.88, 9.21], [7.39, 4.27, 2.48], [5.23, 10.88, 2.97], [0.34, 0.17, 4.06], [3.47, 2.2, 1.04], [6.65, 5.12, 7.93], [3.04, 5.8, 8.65], [7.84, 10.73, 5.67]], "Ta": [[4.19, 0.54, 1.46], [2.48, 4.1, 9.68], [1.95, 0.44, 9.52], [5.44, 1.74, 8.96], [6.61, 3.78, 6.43], [0.32, 8.1, 0.45], [9.79, 3.04, 5.59], [7.84, 0.67, 1.59], [0.99, 0.82, 5.86], [1.04, 4.77, 4.86], [9.62, 10.03, 10.12], [2.85, 6.59, 6.86], [8.98, 7.18, 4.55], [10.26, 4.92, 10.18]]}}, "density": {"method": "The volume that VASP's r²SCAN+rVV10 gave after the learned potential's quench.", "known_error": "It was 4% from the measured density (root mean square) in 45 oxide glasses and dense films.", "g_per_cm3": 8.22}, "thermal_conductivity": {"method": "Calculated by the harmonic theory of Allen and Feldman, in r²SCAN+rVV10 without spin, by our plane-wave PAW DFT code. That relaxed the cell's atoms again at its volume, to 0.003 eV/Å, and found its force constants by perturbation theory, at 500 eV and Γ. They were interpolated to 4×4×4 wavevectors, with the long-ranged forces of the Born charges. A mode's diffusivity sums its couplings to the others by the heat flux, and we gave that sum's delta function a Gaussian's standard deviation of 1.1 meV, which is four spacings of the lower half of the modes. The modes have Bose–Einstein statistics, and the structure is frozen at every temperature. Anharmonicity, the long free paths of sound waves, any electrons' heat and a film's interfaces are left out.", "known_error": "It usually reads low, and it failed its check on films. For about 55 bulk oxide glasses at room temperature, it gave a median 0.8 of the measured value, and 0.65 to 1.1 for eight in ten. About a quarter of those were measured as diffusivities, which we multiplied by our own heat capacities. For 19 oxide and nitride films the median was 0.8 too, but that range was 0.5 to 1.6, and it predicted the changes between one laboratory's films no better than assuming none. In–Zn and In–Ga–Zn oxides read 0.45 to 0.75, and no oxide of Hf or Zr could be checked. Other temperatures are nearly unchecked, and the cold values can be much lower still, as Si₃N₄'s was at 100 K.", "cautions": ["Some of these results are doubtful; see the notes after them."], "at_300_k_w_per_m_k": 0.671, "along_x_y_and_z_at_300_k_w_per_m_k": [0.666, 0.68, 0.666], "by_temperature_w_per_m_k": {"100 K": 0.346, "150 K": 0.462, "200 K": 0.551, "250 K": 0.619, "300 K": 0.671, "400 K": 0.738, "500 K": 0.778, "600 K": 0.802}, "notes_on_the_results": {"cautions": ["In this cell, some interpolated modes away from Γ are imaginary, and are left out."]}}, "dielectric_response": {"method": "Perturbation theory in r²SCAN+rVV10 by our DFT code, on a shifted 2×2×2 mesh, with the ions' part from the harmonic modes at Γ. One soft mode can dominate that part in a cell.", "known_error": "These weren't themselves checked against measurements. In 356 oxide cells both constants were a median 2% above those of a method in VASP, whose static constant erred by about 25% against measured oxides. That one was 1.6 to 1.8 times too high for five of nine films with much La or Zr, and only 0.4 to 0.6 of the four highest measured constants, those of Nb₂O₅, SrTa₂O₆, LaLuO₃ and a bismuth borate.", "electronic_dielectric_constant": 4.12, "static_dielectric_constant": 18.4, "mean_born_charges_e": {"Hf": 5.06, "O": -2.4, "Ta": 5.65}}, "run_times": ["r²SCAN+rVV10 relaxation, perturbation theory with a field and Allen–Feldman sums in our DFT code (103 atoms): 1,073 s on 16 vCPUs (AMD EPYC)."]}